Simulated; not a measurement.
{"formula": "ZnInBi", "space_group": "F-43m", "property": "orbital make-up of the electronic states", "method": {"name": "r²SCAN+rVV10, with Löwdin's projections of the states", "program": "our DFT code", "known_error": "In our tests on 61 crystals, our DFT code and VASP agreed within 0.05 eV on a centre and 1 point on a share nine times in ten, but another choice of orbitals often changes a share by 10 to 60% of itself, and typically moves a centre by 0.1 eV, or by 0.3 for an early metal's d and 0.7 for a metal's p."}, "notes": ["Our DFT code projects the states on free atoms' orbitals, made orthogonal by Löwdin's method, and our own script averages over energy, so counts and shares are approximate.", "A shell's centre is the mean energy of the middle 80% of its filled states, over all its element's atoms, and its marks are the means around their 10% and 90% points. Its count includes its share of the bonds, so a formally empty shell has one too.", "In our tests against measurement (in arXiv:1505.05245 and arXiv:2007.11150), r²SCAN put the d states of Zn and Cd 1.6 to 3.2 eV too high.", "Energies are from the Fermi level, and states are counted down to −17 eV. A shell may have gaps between its marks, so its centre is a mean and needn't be a level. Weight in a distant band can pull a mark far out, and the centre too.", "Densities of states are of both spins, and are converged to about 5%, except beside narrow peaks and in dips. Those at the Fermi level are averaged over about 0.1 eV, so beside a steep edge they take in its tail.", "The rest of the states lies in shells that aren't named, such as most elements' outer s, or in no orbital, as between the atoms. Most metals' empty p shells aren't projected on, so their neighbours' counts and shares take in part of that weight.", "These states are calculated without spin–orbit coupling, which would split Bi 6p and In 5p."], "caution": "Some of these results are doubtful; see the notes after them.", "structure": {"cell": {"a": 6.797}, "sites": [["Zn", "4a", 0, 0, 0], ["In", "4c", 0.25, 0.25, 0.25], ["Bi", "4d", 0.75, 0.75, 0.75]], "relaxed_in": "r²SCAN+rVV10", "starting_structure": "a calculated one from the Alexandria database"}, "values": {"filled_shells": {"Zn 3d": {"electrons_per_atom": 10.0, "centre_eV": -7.87, "lower_mark_eV": -8.0, "upper_mark_eV": -7.7}, "In 5s": {"electrons_per_atom": 1.7, "centre_eV": -4.81, "lower_mark_eV": -8.2, "upper_mark_eV": -0.9}, "In 5p": {"electrons_per_atom": 2.0, "centre_eV": null, "lower_mark_eV": null, "upper_mark_eV": -0.9}, "Bi 6s": {"electrons_per_atom": 1.8, "centre_eV": -11.03, "lower_mark_eV": -12.2, "upper_mark_eV": -4.7}, "Bi 6p": {"electrons_per_atom": 3.5, "centre_eV": -3.18, "lower_mark_eV": -6.8, "upper_mark_eV": -0.8}}, "states_at_the_fermi_level_per_eV_per_atom": 0.11, "mean_states_per_eV_per_atom_in_ranges_from_the_fermi_level": {"−1.5 to 0 eV": 0.38, "−0.3 to 0 eV": 0.074, "0 to 0.3 eV": 0.3, "0 to 1.5 eV": 0.45}, "shares_at_the_fermi_level_percent": {"Bi 6p": 40, "In 5p": 27, "In 5s": 18, "Bi 6s": 5, "Zn 3d": 1, "the rest": 9}, "states_at_the_fermi_level_per_eV_per_atom_of_its_element": {"Zn 3d": 0.003, "In 5s": 0.062, "In 5p": 0.094, "Bi 6s": 0.015, "Bi 6p": 0.14}}, "ground_state": {"method": "r²SCAN+rVV10", "program": "our DFT code", "energy_above_hull_meV_per_atom": 110, "magnetic_order": "none"}, "notes_on_the_results": {"notes": ["Part of In 5p lies far down, among the s bands, which pull its lower mark down to −10.9 eV, and can pull its centre too, which comes out at −3.79 eV, so neither is given as a value.", "Averaged over about 0.1 eV, the curve that gives the ranges' means has 0.033 at its own Fermi level, so the figures at the Fermi level depend much on how the states are smeared and sampled.", "Within 1.5 eV of the Fermi level the density of states, per eV and atom and averaged over about 0.1 eV, is highest (0.61) at +0.35 eV. Within 1.5 eV of the Fermi level it is lowest (0.033) at −0.05 eV.", "The remaining notes are on the crystal's structure and ground state.", "The ground state's bands, in r²SCAN+rVV10, touch or overlap only slightly, and that functional can close a real gap."]}, "run_times": {"this_property": ["Our DFT code, r²SCAN+rVV10 single point with density of states (3 atoms, 9×9×9 k-mesh, 17×17×17 k-mesh for the density of states): 17 s on 4 vCPUs (AMD EPYC)."]}}